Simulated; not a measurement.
{"formula": "Tl3Mn2Cl7", "space_group": "I4/mmm", "property": "magnetic ground state among collinear orders", "method": {"name": "r²SCAN+U+rVV10 (U = 1.7 eV on Mn)", "program": "dft", "known_error": "On oxides and halides with a U in our tests, it told rightly whether a magnet has a net moment or is an antiferromagnet in 158 of 184, missed measured ordered moments by 0.3 μB on average, and gave an order to 10 of 11 that really have none. Its competing phases and elements may have used any of our builds. Put on one zero, their energies agreed within 0.13 meV per atom in nine of ten, but about one magnetic run in fifty ended in another state."}, "notes": ["The moments are spins alone, and a site's is that within a sphere whose radius is about 0.4 of its atom's shortest bond.", "The values with spin–orbit coupling rest on a further run, with no atom moved and the spins started along c. All the others leave it out.", "In our tests on five chlorides and bromides, the gap in r²SCAN with a U was up to 1.5 eV too narrow.", "With spin–orbit coupling a gap in r²SCAN+U+rVV10 is usually too narrow, so it needn't be nearer the real one than the gap without."], "caution": "Some of these results are doubtful; see the notes after them.", "values": {"magnetic_order": "antiferromagnetic", "kind_of_order_is_decided_in_this_method": true, "net_moment_μB_per_formula_unit": 0.0, "site_moments_μB": {"Mn": [4.42, -4.42]}, "with_spin_orbit": {"sizes_of_spin_moments_μB": {"Mn": 4.42}}, "without_it_on_the_same_k_points": {"sizes_of_spin_moments_μB": {"Mn": 4.42}}, "list_of_orders": [{"order": "the ground state's order (spins opposed in all of the Mn–Mn pairs at 4.99 Å, all at 5.11 Å and half at 8.47 Å)", "energy_meV_per_magnetic_atom": -40}, {"order": "spins opposed in all of the Mn–Mn pairs at 4.99 Å, none at 5.11 Å and half at 8.47 Å", "energy_meV_per_magnetic_atom": -35}, {"order": "spins opposed in half of the Mn–Mn pairs at 4.99 Å, all at 5.11 Å and half at 8.47 Å", "energy_meV_per_magnetic_atom": -26}, {"order": "spins opposed in half of the Mn–Mn pairs at 4.99 Å, none at 5.11 Å and half at 8.47 Å", "energy_meV_per_magnetic_atom": -19.1}, {"order": "parallel spins", "energy_meV_per_magnetic_atom": 0}]}, "structure": {"cell": {"a": 4.98, "c": 25.605}, "sites": [["Tl", "2a", 0, 0, 0], ["Tl", "4e", 0, 0, 0.182], ["Mn", "4e", 0, 0, 0.4006], ["Cl", "2b", 0, 0, 0.5], ["Cl", "4e", 0, 0, 0.3038], ["Cl", "8g", 0, 0.5, 0.0952]], "relaxed_in": "r²SCAN+U+rVV10 (U = 1.7 eV on Mn)", "starting_structure": "a calculated one from the Alexandria database"}, "ground_state": {"method": "r²SCAN+U+rVV10", "program": "dft", "energy_above_hull_meV_per_atom": 16}, "notes_on_the_results": {"notes": ["By their coarse meshes of k-points, the list's energies can be several meV off.", "Spins are opposed in all of the Mn–Mn pairs at 4.98 Å and in all at 5.09 Å. The pairs that Cl bridges at over 140° are Mn–Cl–Mn at 4.98 Å (175°) and 5.09 Å (180°), all opposed.", "This is the lowest state found from eight collinear starts. The list's distances and energies, per Mn, are from rougher runs with fewer k-points, on the structure relaxed from parallel spins. With the two compared states relaxed and with the full k-points, this state lies 41 meV per Mn below parallel spins. The list leaves out further states, from −8.6 up."]}}